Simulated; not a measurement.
{"formula": "U2PS", "space_group": "R-3m", "property": "orbital make-up of the electronic states", "method": {"name": "r²SCAN, with Löwdin's projections of the states", "program": "our DFT code", "known_error": "In our tests on 61 crystals, our DFT code and VASP agreed within 0.05 eV on a centre and 1 point on a share nine times in ten, but another choice of orbitals often changes a share by 10 to 60% of itself, and typically moves a centre by 0.1 eV, or by 0.3 for an early metal's d and 0.7 for a metal's p."}, "notes": ["Our DFT code projects the states on free atoms' orbitals, made orthogonal by Löwdin's method, and our own script averages over energy, so counts and shares are approximate.", "A shell's centre is the mean energy of the middle 80% of its filled states, over all its element's atoms, and its marks are the means around their 10% and 90% points. Its count includes its share of the bonds, so a formally empty shell has one too.", "Energies are from the Fermi level, and states are counted down to −12 eV, or −17 for U 6d, P 3p and S 3p. A shell may have gaps between its marks, so its centre is a mean and needn't be a level. Weight in a distant band can pull a mark far out, and the centre too.", "In reality the 5f states of U are much changed by spin–orbit coupling and by correlation, which are left out, so their figures are only a rough guide.", "Densities of states are of both spins, and are converged to about 5%, except beside narrow peaks and in dips. Those at the Fermi level are averaged over about 0.1 eV, so beside a steep edge they take in its tail.", "The rest of the states lies in shells that aren't named, such as most elements' outer s, or in no orbital, as between the atoms. Most metals' empty p shells aren't projected on, so their neighbours' counts and shares take in part of that weight.", "The d shell of U is wide enough to take in part of the neighbours' states, so its weight in the filled states and at the Fermi level can be too high.", "The remaining notes are on the crystal's structure and ground state.", "A partly filled 5f shell has several states in r²SCAN, and a calculation can end in one that is up to 0.1 eV per atom above the lowest, with another gap and another ranking of the magnetic orders. In our tests, r²SCAN's volumes for metals with moments on uranium ran from 4% too small to 7% too large.", "DFT can miss strong correlation in the 5f bands of uranium, so the real states at the Fermi level may be quite different.", "r²SCAN can give a metal moments that are too large, or that the real one lacks, and can choose the wrong order."], "caution": "The crystal's structure or ground state is in some doubt; see the notes after the results.", "values": {"filled_shells": {"U 6d": {"electrons_per_atom": 2.5, "centre_eV": null, "lower_mark_eV": null, "upper_mark_eV": -0.6}, "U 5f": {"electrons_per_atom": 3.0, "centre_eV": -0.81, "lower_mark_eV": -2.8, "upper_mark_eV": -0.3}, "P 3p": {"electrons_per_atom": 3.4, "centre_eV": -3.11, "lower_mark_eV": -4.5, "upper_mark_eV": -2.7}, "S 3p": {"electrons_per_atom": 4.2, "centre_eV": -5.05, "lower_mark_eV": -5.8, "upper_mark_eV": -3.6}}, "states_at_the_fermi_level_per_eV_per_atom": 0.64, "mean_states_per_eV_per_atom_in_ranges_from_the_fermi_level": {"−1.5 to 0 eV": 1.11, "−0.3 to 0 eV": 0.58, "0 to 0.3 eV": 0.86, "0 to 1.5 eV": 1.85}, "shares_at_the_fermi_level_percent": {"U 5f": 59, "U 6d": 34, "P 3p": 2, "S 3p": 2, "the rest": 3}, "states_at_the_fermi_level_per_eV_per_atom_of_its_element": {"U 6d": 0.43, "U 5f": 0.75, "P 3p": 0.053, "S 3p": 0.046}}, "structure": {"cell": {"a": 4.095, "c": 18.584}, "sites": [["U", "6c", 0, 0, 0.2503], ["P", "3a", 0, 0, 0], ["S", "3b", 0, 0, 0.5]], "relaxed_in": "r²SCAN", "starting_structure": "a calculated one from the Alexandria database"}, "ground_state": {"method": "r²SCAN", "program": "our DFT code", "energy_above_hull_meV_per_atom": 0, "magnetic_order": "ferromagnetic"}, "notes_on_the_results": {"notes": ["Part of U 6d lies far down, among the s bands, which pull its lower mark down to −10.2 eV, and can pull its centre too, which comes out at −3.66 eV, so neither is given as a value.", "Within 1.5 eV of the Fermi level the density of states, per eV and atom and averaged over about 0.1 eV, is highest (3.97) at +1.25 eV. It stays above half of that from +0.98 to +1.43 eV. Within 1.5 eV of the Fermi level it is lowest (0.24) at the lower end of that range.", "The remaining notes are on the crystal's structure and ground state.", "The ground state's moments on uranium are the spins alone, without the orbital moments that spin–orbit coupling brings. The real moments on uranium, and their order, may be quite different, and in many such metals they vanish."]}, "run_times": {"this_property": ["Our DFT code, r²SCAN single point with density of states (4 atoms, 10×10×10 k-mesh, 19×19×19 k-mesh for the density of states, spin-polarised): 1.8 min on 16 vCPUs (Intel Xeon)."]}}